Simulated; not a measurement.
{"series": "Exchange of hydroxide, oxide or water for C₂H₄O₂, to give V(V) with n × acetate, at a net charge of +1", "what_changes": "the number of ligands, n", "about": "These values are gathered from the members' own records, and the series may have further members that aren't given here. A pair of members is compared in the methods that have both. The methods disagree on it if two put it in opposite orders, each by more than any stated margin, and it's otherwise too close to tell if one is within that margin. Signs are counted likewise. A percentage is null where the mean size is within the margin. Agreement between methods doesn't show that they're right.", "quantities": [{"quantity": "log₁₀ K of exchange, with 12 outer waters", "methods_and_checks": ["Single points in def2-TZVPD and SMD water, with any CCSD(T) in a local approximation (DLPNO) and near its basis limit, on B3LYP-D4's structures and vibrations of the lowest forms that a learned potential proposed, at 25 °C. Any CCSD(T) has ωB97M-V's outer waters. All methods share their arrangements, which scatter by about 6 kJ/mol a solute, so small differences between members may be chance. We found too few measured constants of this sort to check it. As a rough guide, this is the check of our binding constants. Against 553 binding constants that were measured, or follow from measured constants, ωB97M-V's values with 12 outer waters were 2.5 powers of ten off on average (50% of their mean size), with a mean error of +1.8.", "The local approximation can err more for a metal's oxo ions than for other species. On seven such reactions it was within 0.04 eV of canonical CCSD(T) for four, and off by 1.0, 2.2 and 2.3 powers of ten for the rest, the last being for HMnO₄'s pKa with no outer waters, which it puts at −2.0 against the canonical −4.3 (about 50% off)."], "members": [{"member": "n = 1", "note": "[VO₂(H₂O)₄]⁺ + C₂H₄O₂ ⇌ [VO₂(C₂H₄O₂)(H₂O)₃]⁺ + H₂O.", "ωB97M-V": -0.7, "PBE0-D3(BJ)": -0.3, "r²SCAN-D4": -0.9}, {"member": "n = 2", "note": "[VO₂(C₂H₄O₂)(H₂O)₃]⁺ + C₂H₄O₂ ⇌ [VO₂(C₂H₄O₂)₂(H₂O)₂]⁺ + H₂O.", "ωB97M-V": -2.4, "PBE0-D3(BJ)": -3.2, "r²SCAN-D4": -3.3, "CCSD(T)": -3.2}]}, {"quantity": "log₁₀ K of exchange, with no outer waters", "methods_and_checks": ["Single points in def2-TZVPD and SMD water, with any CCSD(T) in a local approximation (DLPNO) and near its basis limit, on B3LYP-D4's structures and vibrations of the lowest forms that a learned potential proposed, at 25 °C. Each species' form was chosen by ωB97M-V, allowing for outer waters, and so needn't be its lowest without them, or in another method. We found too few measured constants of this sort to check it. As a rough guide, this is the check of our binding constants. Against 553 binding constants that were measured, or follow from measured constants, ωB97M-V's values with no outer waters were 9.3 powers of ten off on average (185% of their mean size), with a mean error of +9.3.", "The local approximation can err more for a metal's oxo ions than for other species. On seven such reactions it was within 0.04 eV of canonical CCSD(T) for four, and off by 1.0, 2.2 and 2.3 powers of ten for the rest, the last being for HMnO₄'s pKa with no outer waters, which it puts at −2.0 against the canonical −4.3 (about 50% off)."], "members": [{"member": "n = 1", "note": "[VO₂(H₂O)₄]⁺ + C₂H₄O₂ ⇌ [VO₂(C₂H₄O₂)(H₂O)₃]⁺ + H₂O.", "ωB97M-V": -0.4, "PBE0-D3(BJ)": 0.1, "r²SCAN-D4": 0.3, "LC-ωPBE-D3(BJ)": -0.3}, {"member": "n = 2", "note": "[VO₂(C₂H₄O₂)(H₂O)₃]⁺ + C₂H₄O₂ ⇌ [VO₂(C₂H₄O₂)₂(H₂O)₂]⁺ + H₂O.", "ωB97M-V": -2.5, "PBE0-D3(BJ)": -1.9, "r²SCAN-D4": -2.1, "LC-ωPBE-D3(BJ)": -2.2, "CCSD(T)": -3.3}]}, {"quantity": "the product's shortest bond from the centre to that ligand, in Å", "methods_and_checks": ["B3LYP-D4 in C-PCM water, with no outer waters. Each species' form was chosen by ωB97M-V, allowing for outer waters, and so needn't be its lowest without them, or in another method."], "members": [{"member": "n = 1", "note": "In [VO₂(C₂H₄O₂)(H₂O)₃]⁺.", "B3LYP-D4": 2.263}, {"member": "n = 2", "note": "In [VO₂(C₂H₄O₂)₂(H₂O)₂]⁺.", "B3LYP-D4": 2.148}]}]}